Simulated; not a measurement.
{"formula": "Pb2(AsF6)(HF2)F2", "space_group": "P-1", "property": "band gap", "method": {"name": "HSE06, without phonons or spin–orbit coupling, but for the values that name the coupling", "program": "dft"}, "notes": ["The change that spin–orbit coupling makes to the gap is from HSE06 made self-consistent with it.", "In our tests on five halides of Tl or Pb, HSE06's gap with the coupling was 0.4 to 1.0 eV narrower than the measured one.", "Coordinates of k are in the reciprocal axes of the conventional cell."], "values": {"band_gap_eV": 6.12, "gap_type": "indirect", "valence_top_at": "zone-boundary point k = (0, 0.5, 0)", "conduction_bottom_at": "zone-boundary point k = (0, 0, 0.5)", "least_direct_gap_eV": 6.23, "least_direct_gap_at": "zone-boundary point k = (0, 0.5, 0)", "band_gap_with_spin_orbit_eV": 6.03, "gap_type_with_spin_orbit": "direct, or nearly so", "least_direct_gap_with_spin_orbit_eV": 6.03}, "structure": {"cell": {"a": 4.566, "b": 4.736, "c": 8.879, "alpha": 86.21, "beta": 76.53, "gamma": 81.61}, "sites": [["Pb", "2i", 0.3288, 0.5296, 0.3137], ["As", "1a", 0, 0, 0], ["H", "1f", 0.5, 0, 0.5], ["F", "2i", 0.0743, 0.1092, 0.1692], ["F", "2i", 0.161, 0.2824, 0.8932], ["F", "2i", 0.2133, 0.52, 0.5823], ["F", "2i", 0.3487, 0.7849, 0.9617], ["F", "2i", 0.3969, 0.0264, 0.3942]], "relaxed_in": "r²SCAN+rVV10", "starting_structure": "a calculated one from the Open Quantum Materials Database"}, "ground_state": {"method": "r²SCAN+rVV10", "program": "dft", "energy_above_hull_meV_per_atom": 0, "band_gap_eV": 5.12, "band_gap_with_spin_orbit_eV": 5.07, "magnetic_order": "none"}, "notes_on_the_results": {"on_the_method": {"known_error": "In our tests on 19 halides to which it gave over 6 eV, HSE06 was 2 eV narrower than the measured gap on average."}}, "run_times": {"this_property": ["HSE06 single point with band energies, 2 runs (14 atoms): 14 s (24 k-points, bands at 2 k-points) and 27 s (32 k-points, bands at 6 k-points) on 16 vCPUs (Intel Xeon).", "HSE06+SOC single point with band energies (14 atoms, 24 k-points, bands at 2 k-points): 1.9 min on 16 vCPUs (Intel Xeon).", "Together these used 41 vCPU-minutes."]}}